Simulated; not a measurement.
{"formula": "SnS2", "space_group": "R-3m", "property": "relaxed structure and formation energy", "method": {"name": "r²SCAN+rVV10", "program": "dft", "known_error": "On layered crystals in our tests, it missed measured formation enthalpies by 0.08 eV per atom and volumes by 1.9% on average. Its competing phases and elements may have used any of our builds. Put on one zero, their energies agreed within 0.13 meV per atom in nine of ten, but about one magnetic run in fifty ended in another state."}, "notes": ["A learned potential took the relaxation's first steps, and DFT finished it. No distortion of lower symmetry was looked for, except any that an order of spins or orbitals brings, so the crystal may be unstable against one.", "The values with spin–orbit coupling rest on a further run, with no atom moved. All the others leave it out.", "The hull is built from a list of measured and predicted phases of these elements, in the same method. Most of those were relaxed by a learned potential and then loosely by DFT, which in a few left the potential's cell as it was.", "A crystal with this formula and space group has been made, but this one began from another, predicted structure, and needn't have the same arrangement of atoms.", "The formation energy is relative to grey Sn and orthorhombic S₈.", "The gap in r²SCAN+rVV10 is typically 20 to 30% too narrow, by our tests."], "values": {"formation_energy_eV_per_atom": -0.519, "energy_above_hull_meV_per_atom": 0, "cohesive_energy_eV_per_atom": 3.73, "band_gap_eV": 1.37, "gap_is_direct": false, "least_direct_gap_eV": 1.57, "density_g_per_cm3": 4.34, "volume_Å3_per_atom": 23.3, "magnetic_order": "none", "formation_energy_with_spin_orbit_eV_per_atom": -0.514, "band_gap_with_spin_orbit_eV": 1.37, "least_direct_gap_with_spin_orbit_eV": 1.57, "dimensions_of_bonding": 2, "is_polar": false, "nearest_neighbours_Å": {"Sn–S": 2.57}, "neighbours": {"Sn": "6 S at 2.57 Å [SnS₆ octahedron]", "S": "3 Sn at 2.57 Å"}, "shortest_distances_of_other_pairs_Å": {"Sn–Sn": 3.66}, "lowest_mixture_of_other_formulas": [{"formula": "Sn2S3", "space_group": "Pnma", "share_of_atoms": 0.833, "formation_energy_eV_per_atom": -0.523, "structure_is_from": "the Materials Project"}, {"formula": "S", "share_of_atoms": 0.167}], "energy_above_that_mixture_meV_per_atom": -84}, "measured": ["Measured on SnS2 (CdI2 type, P-3m1): band gap 2.22 eV (single crystal, 300 K, indirect, allowed transitions, optical absorption).", "Measured on SnS2 (P-3m1): band gap 2.28 eV (single crystal, p-type, halogen-free vapor transport, 5% excess sulfur).", "Measured on SnS2 (P-3m1): band gap 2.2 eV (n-type).", "Measured on SnS2 (P-3m1): cohesive energy 3.49 eV per atom (heats of formation).", "Measured on SnS2 (berndtite, P-3m1): density 4.5 g/cm³ (synthetic).", "Measured on SnS2 (P-3m1): density 4.5 g/cm³ (288 to 298 K).", "Measured on SnS2 (P-3m1): density 4.49 g/cm³.", "Measured on SnS2 (P-3m1): formation enthalpy -40 kcal/mol (298 K).", "Measured on SnS2 (berndtite, P-3m1): formation enthalpy -40 kcal/mol.", "Measured on SnS2 (P-3m1): formation enthalpy -167 kJ/mol, or -0.577 eV/atom (298 K).", "Measured on SnS2 (CdI2 type (C6), P-3m1): smallest direct gap 2.88 eV (direct transition, optical absorption).", "Measured on SnS2 (CdI2 type, P-3m1): smallest direct gap 2.88 eV (single crystal, forbidden direct transitions, optical absorption)."], "structure": {"cell": {"a": 3.661, "c": 18.062}, "sites": [["Sn", "3a", 0, 0, 0], ["S", "6c", 0, 0, 0.2524]], "relaxed_in": "r²SCAN+rVV10", "before_relaxation": {"source": "a calculated one from the Open Quantum Materials Database", "space_group": "R-3m", "cell": {"a": 3.695, "c": 18.404}, "sites": [["Sn", "3a", 0, 0, 0], ["S", "6c", 0, 0, 0.2533]]}}, "notes_on_the_results": {"notes": ["Through its 6 S, Sn shares edges with 6 Sn.", "The strongest bonds, judged by their lengths, form layers, and the shortest contact between those is S–S at 3.75 Å.", "Another structure of this formula, a measured one (COD 7038079) in space group P-3m1, lies 2 meV per atom below the crystal, which counts as a tie, and has nearly the same volume.", "No moments survive from a start with parallel spins.", "The band gap is indirect, from a point near k = (0.16, 0.16, 0) to the zone-boundary point k = (0, 0.5, 1). The least direct gap lies at the zone-boundary point k = (0, 0.5, 1). Here k is in the reciprocal axes of the conventional cell."]}, "run_times": {"relaxation_and_ground_state": ["The learned potential PET-MAD, first guess at the structure, which DFT may not use (3 atoms): 12 s on 4 vCPUs (AMD EPYC).", "r²SCAN+rVV10 single point, 2 runs (3 atoms, 108 k-points): 4 s (spin-polarised) and 5 s on 4 vCPUs (AMD EPYC).", "r²SCAN+rVV10 relaxation, 2 runs (3 atoms): 7 s (108 k-points, 7 steps) and 10 s (500 k-points, 6 steps) on 4 vCPUs (AMD EPYC).", "r²SCAN+rVV10 single point with band energies, 2 runs (3 atoms, 196 k-points): 5 s (bands at 13 k-points) and 6 s (bands at 99 k-points) on 4 vCPUs (AMD EPYC).", "r²SCAN+rVV10+SOC single point with band energies (3 atoms, 108 k-points, bands at 10 k-points): 6 s on 4 vCPUs (AMD EPYC).", "Together these used 3.7 vCPU-minutes."]}}